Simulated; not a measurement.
{"formula": "Ag2CuF5", "space_group": "Pbam", "property": "relaxed structure and formation energy", "method": {"name": "r²SCAN", "program": "dft", "known_error": "On oxides and halides in our tests, it missed measured formation enthalpies by 0.07 eV per atom and volumes by 1% on average. Its competing phases and elements may have used any of our builds. Put on one zero, their energies agreed within 0.13 meV per atom in nine of ten, but about one magnetic run in fifty ended in another state."}, "notes": ["The hull is built from a list of measured and predicted phases of these elements, in the same method. Most of those were relaxed by a learned potential and then loosely by DFT, which in a few left the potential's cell as it was.", "In our tests the cohesive energies of 22 transition metals missed by 0.4 eV per atom on average, and a compound carries its elements' errors in proportion.", "The states at the Fermi level are averaged over about 0.1 eV.", "A label such as F1 counts that element's sites, in the structure's order.", "The formation energy is relative to fcc Ag, fcc Cu and F₂ molecules.", "Our list of phases has no other structure of this formula, so none was compared.", "Without a U, r²SCAN can turn an insulating oxide or halide with moments into a metal.", "r²SCAN can give a metal moments that are too large, or that the real one lacks, and can choose the wrong order."], "structure": {"cell": {"a": 6.522, "b": 9.472, "c": 3.173}, "sites": [["Ag", "4g", 0.0332, 0.3281, 0], ["Cu", "2b", 0, 0, 0.5], ["F", "2d", 0, 0.5, 0.5], ["F", "4g", 0.1565, 0.0766, 0], ["F", "4h", 0.1444, 0.827, 0.5]], "relaxed_in": "r²SCAN", "before_relaxation": {"source": "a calculated one from the Alexandria database", "space_group": "Pbam", "cell": {"a": 6.73, "b": 9.679, "c": 3.224}, "sites": [["Ag", "4g", 0.0113, 0.3268, 0], ["Cu", "2b", 0, 0, 0.5], ["F", "2d", 0, 0.5, 0.5], ["F", "4g", 0.1511, 0.0801, 0], ["F", "4h", 0.1467, 0.8285, 0.5]]}}, "values": {"formation_energy_eV_per_atom": -1.467, "energy_above_hull_meV_per_atom": 31, "cohesive_energy_eV_per_atom": 3.22, "band_gap_eV": 0.0, "states_at_fermi_level_per_eV_per_atom": 0.51, "unenhanced_sommerfeld_coefficient_mJ_per_K2_per_mol_of_atoms": 1.19, "density_g_per_cm3": 6.34, "volume_Å3_per_atom": 12.25, "magnetic_order": "ferromagnetic", "kind_of_order_is_decided_in_this_method": true, "net_moment_μB_per_formula_unit": 2.0, "dimensions_of_bonding": 3, "is_polar": false, "nearest_neighbours_Å": {"Cu–F": 1.89, "Ag–F": 2.28}, "neighbours": {"Ag": "8 F at 2.28 to 2.63 Å [1 more F at 3.10 Å]", "Cu": "6 F (2 at 1.89 and 4 at 2.02 Å) [CuF₆ octahedron, angles 77 to 103°]", "F1": "4 Ag at 2.28 Å", "F2": "2 Cu at 2.02 Å (103° apart) and 2 Ag at 2.51 and 2.62 Å", "F3": "1 Cu at 1.89 Å and 4 Ag (2 at 2.45 and 2 at 2.63 Å)"}, "shortest_distances_of_other_pairs_Å": {"Ag–Ag": 3.17, "Cu–Cu": 3.17, "Ag–Cu": 3.5}, "lowest_mixture_of_other_formulas": [{"formula": "Ag3CuF6", "space_group": "P2_1/c", "share_of_atoms": 0.625, "formation_energy_eV_per_atom": -1.444, "structure_is_from": "OQMD"}, {"formula": "Ag3CuF8", "space_group": "R-3m", "share_of_atoms": 0.25, "formation_energy_eV_per_atom": -1.467, "structure_is_by_analogy": true}, {"formula": "CuF2", "space_group": "P2_1/c", "share_of_atoms": 0.125, "formation_energy_eV_per_atom": -1.833, "structure_is_from": "the Materials Project"}], "energy_above_that_mixture_meV_per_atom": 31}, "notes_on_the_results": {"notes": ["DFT reaches this structure both by itself and after a learned potential has taken the relaxation's first steps. No distortion of lower symmetry was looked for, except any that an order of spins or orbitals brings, so the crystal may be unstable against one.", "Through its 8 F, Ag shares faces with 4 Ag, edges with 1 Ag and 2 Cu, and corners with 6 Ag and 4 Cu. Through its 6 F, Cu shares edges with 4 Ag and 2 Cu, and corners with 8 Ag."]}, "run_times": {"relaxation_and_ground_state": ["The learned potential PET-MAD, first guess at the structure, which DFT may not use (16 atoms): 19 s on 4 vCPUs (AMD EPYC).", "r²SCAN single point, 9 runs (16 atoms): from 15 s (144 k-points, light settings) to 58 s (144 k-points, spin-polarised, light settings) on 4 vCPUs (AMD EPYC), summing to 5.1 min.", "r²SCAN single point, 19 runs (spin-polarised, light settings): from 12 s (16 atoms, 144 k-points) to 39 s (32 atoms, 81 k-points) on 16 vCPUs (AMD EPYC), summing to 6.5 min.", "r²SCAN relaxation, 5 runs (spin-polarised): from 18 s (16 atoms, 72 k-points, 6 steps) to 2.8 min (32 atoms, 234 k-points, 5 steps) on 16 vCPUs (AMD EPYC), summing to 5.1 min.", "r²SCAN single point, 4 runs (32 atoms, 72 k-points, spin-polarised, light settings): 61 to 69 s each on 16 vCPUs (AMD EPYC), summing to 4.3 min.", "r²SCAN single point with band energies, 2 runs (16 atoms, 468 k-points, spin-polarised): 34 s (bands at 33 k-points) and 41 s (bands at 222 k-points) on 16 vCPUs (AMD EPYC).", "Together these used 4.9 vCPU-hours."]}}